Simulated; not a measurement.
{"formula": "Nb2FeP", "space_group": "P2_1/m", "property": "magnetocrystalline anisotropy and orbital moments", "method": {"name": "r²SCAN with spin–orbit coupling, in the projected form, by second variation, summed by tetrahedra", "program": "dft", "known_error": "On 20 ferromagnetic metals in our tests, given their measured structures and orders, it had the measured easy direction for 16 and the anisotropy constant within a factor of two for 10, but another order can reverse its sign. r²SCAN has no unique form for spins that can tilt. On 60 random magnets with small cells, in the DFT code but with smearing, older PAW data and coarser k-meshes, the spin–orbit part in its multicollinear form, which we trust less, differed from the projected form's by a median of 21%, and had the other sign for 6. In the projected form, second variation came within 10% of self-consistent runs for 56 of the 58 of those that had both."}, "notes": ["The anisotropy is for 0 K, and includes the dipolar energy. We haven't tested the orbital moments against measurements.", "An element's sites are numbered as they come in the structure.", "The remaining notes are on the crystal's structure and ground state.", "r²SCAN puts the magnetic metals Cr, Fe and Co too low in energy beside many of their compounds, so one that has been made can seem unstable, most of all where that element is among its competing phases.", "r²SCAN can give a metal moments that are too large, or that the real one lacks, and can choose the wrong order."], "values": {"anisotropy_constant_MJ_per_m3": 0.37, "anisotropy_energy_meV_per_magnetic_atom": 0.14, "easy_axis": "[−0.65 −0.23 1]", "hard_axis": "[0.07 1 0.08]", "direction_is_clear_of_the_k_point_error": true, "orbital_moments_μB": {"spins along [−0.65 −0.23 1]": {"Nb1": -0.001, "Nb2": 0.002, "Fe": 0.062}, "spins along [1 −0.17 0.48]": {"Nb1": 0.003, "Nb2": -0.003, "Fe": 0.055}}}, "structure": {"cell": {"a": 4.985, "b": 3.574, "c": 7.074, "beta": 110.75}, "sites": [["Nb", "2e", 0.2193, 0.25, 0.4284], ["Nb", "2e", 0.7217, 0.25, 0.9268], ["Fe", "2e", 0.1335, 0.25, 0.795], ["P", "2e", 0.6393, 0.25, 0.2889]], "relaxed_in": "r²SCAN", "starting_structure": "a calculated one from the Alexandria database"}, "ground_state": {"method": "r²SCAN", "program": "dft", "energy_above_hull_meV_per_atom": 117, "magnetic_order": "antiferromagnetic"}, "notes_on_the_results": {"notes": ["In the calculated order, spins are opposed in all of the Fe–Fe pairs at 3.57 Å and in half at 4.01 Å. The real crystal's pattern can be another.", "Spin–orbit coupling is added to the collinear state by second variation. In r²SCAN the spin moments within atomic spheres are Nb2 ±0.10, Fe ±1.82 μB.", "The easiest direction is [−0.65 −0.23 1]. Spins along [1 −0.17 0.48] cost 0.136 meV per magnetic atom more, and along [0.07 1 0.08], the hardest, 0.195. The barrier between the first two is K = 0.371 MJ/m³, to within about 0.014 from the k-points and how they are summed. The order has less symmetry than the crystal, and these directions are for one of its domains.", "In meV per magnetic atom, the energy along [1 −0.17 0.48] less that along [−0.65 −0.23 1] is made of +0.127 from spin–orbit coupling in second variation with smearing, +0.010 from removing the smearing and −0.001 from the dipolar fields between the atoms (without a sample's shape). Half the change in each element's spin–orbit energy is Nb +0.066, Fe +0.060, P +0.002. That splits what two elements cause together equally between them, and would add up to the first part if second order were exact.", "Orbital moments are means over a site's atoms, projected on orthogonalised (Löwdin) atomic orbitals, in second variation, and positive where parallel to the atom's spin.", "The dipolar part is summed over the spin density of the run without spin–orbit coupling. It leaves out each atom's field on itself, taking an atom to be all the points that lie nearest to it. With touching spheres as the atoms, it would be −0.002 meV per magnetic atom, in place of −0.001.", "In its projected form, r²SCAN sees the spin density only along the direction that is being tested, so a tilt of the spins away from that direction has no exchange field.", "The finest k-mesh has 1,440 points. The directions' energies are summed on it by tetrahedra, which have no smearing but converge more slowly with the k-mesh. The density, the spin and orbital moments and the elements' shares have a Gaussian smearing of 0.1 eV. The PAW data and the cutoff, of 561 eV, are the defaults of the DFT code."]}, "run_times": {"this_property": ["r²SCAN single point (16 atoms, 180 k-points, spin-polarised): 29 s on 16 vCPUs (Intel Xeon).", "NumPy and SciPy, dipolar sum over the spin density: 4 s on 16 vCPUs (Intel Xeon).", "r²SCAN single point with force-theorem magnetic anisotropy, continued from the converged state (16 atoms, 180 k-points, 1,440-point k-mesh for the non-self-consistent bands, spin-polarised): 7.6 min on 16 vCPUs (Intel Xeon).", "Together these used 2.2 vCPU-hours."]}}